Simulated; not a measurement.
{"reaction": "[Cu(C₃H₄N₂)(H₂O)₄]²⁺ + e⁻ ⇌ [Cu(C₃H₄N₂)(H₂O)₂]⁺ + 2 H₂O", "what": "Reduction of Cu(II) with 1 × imidazole, at a net charge of +2, to Cu(I), with no proton", "ligand": {"name": "imidazole", "as_a_neutral_molecule": "C₃H₄N₂", "SMILES_without_its_movable_protons,_and_with_its_donors_numbered": "c1c[n-:1]c[n:2]1"}, "about": "An equilibrium in water at 25 °C and infinite dilution, of the sort that decides what wet etches, cleans and polishes dissolve and keep in solution. A complex here has one central atom, and is given in its lowest form found, with whatever number of bound waters that has. Ions and ligands are crossed to fill series, so many of these species would really precipitate, polymerise or react further, or form too slowly to be seen, and none of that is considered.", "series": ["Reduction of M(II) with 1 × imidazole, at a net charge of +2, to M(I), with no proton", "Reduction of Cu(II) with 1 × L, at a net charge of +2, to Cu(I), with no proton", "Reduction of Cu(II) with n × imidazole, at a net charge of +2, to Cu(I), with no proton", "Reduction of Cu(II) with 1 × imidazole, at a net charge of q, to Cu(I), with no proton"], "method": {"solvent": "There are two models of the water, both inside a continuum. The fuller one gives each solute 12 explicit outer waters, beyond any that are bound to its centre. The other has no outer waters. The continuum has no hydrogen bonds, and hydrates small or highly charged ions too weakly, so without outer waters a reaction that neutralises charge is often too favourable by many powers of ten.", "structures": "The learned potential OrbMol-v2, with a cheap continuum and corrections from DFT, searched the number of bound waters, the donors, the protons' places, the shape and the conformation. The lowest forms were then relaxed in B3LYP-D4 by PySCF, in C-PCM water with SMD's radii, with def2-SVP on H to F, def2-TZVP on heavier atoms (less the main groups' f functions), and diffuse functions on N, chalcogens and halogens. They were ranked by their free energy in ωB97M-V, the main method, less 8 kJ/mol for each bound water, which is our estimate of its gain from outer waters. The lowest was given outer waters, as were any close second and any likely form with one or two more bound waters, which may last only among outer ones. The lowest of those was then taken, by that method and the potential's vibrations, or by DFT's own where those were in doubt. It's used in every method. The model with no outer waters uses the form from which that cluster was begun, which needn't be its own lowest. Except under its clusters, a species is described below as it is with no outer waters.", "outer_waters": "The learned potential searched about 250 arrangements of the outer waters on that form, and B3LYP-D4 relaxed the whole of the likeliest cluster in which the solute keeps its protons and ligands. Its vibrations are from one-sided differences of DFT's forces, less the potential's estimate of their anharmonic error. A solute X has the chemical potential of X(H₂O)₁₂, less that of (H₂O)₁₂ at a twelfth of the liquid's concentration. One minimum so stands for the liquid's many arrangements. Bound waters may come off as it relaxes, which leaves more than 12 outer ones, and those further ones are subtracted at water's own chemical potential. The solute's conformation isn't searched again among the waters, so it may keep an inner hydrogen bond that they would really open. A free ligand, or an ion with only water's ligands, usually has the mean of two or three independent searches. Any CCSD(T) value with outer waters is ωB97M-V's, plus what CCSD(T) changes in the reaction without them, in which each proton is for this counted as H₃O⁺ less H₂O. There is none if a species has another form among the waters.", "free_energies": "All methods share the terms for nuclear motion: a rigid rotor with B3LYP-D4's unscaled harmonic vibrations, from differences of its forces, with Grimme's free-rotor entropy for modes under about 100 cm⁻¹. Small imaginary wavenumbers, which waters' nearly free turns often give, count as real. The terms include the spin's multiplicity and the symmetry number, which for a complex and its clusters is that of its donors on the nearest ideal polyhedron, halved if it's chiral and its ligand isn't. A linear complex has the whole molecule's, if that is larger. Other forms, conformers and orbital degeneracy aren't counted. Solutes are at 1 mol/L, and water is the pure liquid.", "energies": "Final energies are single points by PySCF, in the def2-TZVPD basis with density fitting, in SMD's continuum of water at 25 °C, with SMD18's radii for Br and I and at least 2 Å for each metal. Elements past Kr have def2's scalar-relativistic core potentials, and there is no other relativity, no spin–orbit coupling and no counterpoise correction. The second continuum is C-PCM, with 1.2 times the van der Waals radii (1.32 Å for H, and at least 2.4 Å for metals) and no surface tensions. The values in a vacuum are on the same structures. There most ions with two or more negative charges don't bind their last electrons, which only the basis holds in. Open shells are unrestricted. Several fillings of the centre's open shell were tried where its levels lie close.", "water": "With outer waters, a water molecule's chemical potential is the step from (H₂O)₁₂ to (H₂O)₁₃, by the means of about 16 searches of each. Without them, it's that of one molecule in the continuum, at 55.34 mol/L.", "protons": "With outer waters, the proton's chemical potential is calculated, as the step from (H₂O)₁₂ to H⁺(H₂O)₁₂. Without them it isn't calculated: its hydration free energy is −1112.5 kJ/mol, which Tissandier and colleagues derived from measurements (as given by Kelly, Cramer and Truhlar, J. Phys. Chem. B 111, 408).", "electrons": "The electron is at the standard hydrogen electrode, with H₂ gas at 1 bar calculated in the same method.", "properties": "Charges, spins and Wiberg's bond orders are of ωB97M-V's orbitals in SMD, in intrinsic atomic orbitals that are built on the free atoms' Hartree–Fock orbitals. The frontier levels are that calculation's too, where the lowest empty one is often a diffuse state, and the dipole is about the centre of mass.", "tests": "Of 464 species that were searched again with twice the starts, 13 came out over 14 kJ/mol lower with outer waters, which is 2.5 powers of ten in a constant, and 13 as much higher. The largest fall was 25 kJ/mol. Of 925 searches of outer waters on ions that had several, 1 ended over 25 kJ/mol above their middle one, or the lower of two. Such a stray is left out, but wouldn't be noticed in a complex with a ligand, which nearly always has only one. In 189 reactions with no outer waters, ωB97M-V/def2-QZVPPD was 2.9 kJ/mol from the main method on average (4.2% of their free energies' mean size). In 189 reactions with no outer waters, ωB97M-V by Psi4 was 0.9 kJ/mol from the main method on average (1.3% of their free energies' mean size).", "runs": "The runs below include those on rival forms, whose warnings needn't apply to the forms that are used."}, "doubts": ["Some of these results are doubtful; see the notes after them."], "results": [{"model": "with 12 outer waters", "equation": "[Cu(C₃H₄N₂)(H₂O)₄]²⁺ + e⁻ ⇌ [Cu(C₃H₄N₂)(H₂O)₂]⁺ + 2 H₂O", "known_error": "Against 76 potentials that were measured, or follow from measured constants, ωB97M-V's values with 12 outer waters were 0.20 V off on average (34% of their mean size), with a mean error of +0.12. The other methods' average misses were: PBE0-D3(BJ) 0.19, r²SCAN-D4 0.31, CCSD(T) 0.08 (on 12). Between like-charged cases that differ only in the ion or the ligand, the 104 changes were off by 35% of their measured mean size, and 96% of the 83 of 0.2 V or more had the right sign. Within one oxidation state, the 46 changes were off by 14% of their measured mean size, and 100% of the 35 of 0.2 V or more had the right sign. The check of ωB97M-V, whose marks were 0.3 V, 50% and 85%, was passed. For the 13 with this case's charges, the mean error was +0.08, with a standard deviation of 0.17. For the 12 with this ion, the mean error was −0.09, with a standard deviation of 0.09. For the 2 with this ligand, the mean error was −0.08.", "scatter": "Independent searches of one solute's outer waters scatter by about 6 kJ/mol, which here is a standard deviation of about 0.08 in the value.", "standard potential against the hydrogen electrode, in V": {"ωB97M-V": 0.21, "PBE0-D3(BJ)": 0.29, "r²SCAN-D4": 0.09}, "agreement": "The 3 methods agree in sign, and span 0.20, or 95% of ωB97M-V's value. They share the structures and the model of the water, whose errors aren't in that spread."}, {"model": "with no outer waters", "equation": "[Cu(C₃H₄N₂)(H₂O)₄]²⁺ + e⁻ ⇌ [Cu(C₃H₄N₂)(H₂O)₂]⁺ + 2 H₂O", "known_error": "Against 76 potentials that were measured, or follow from measured constants, ωB97M-V's values with no outer waters were 0.47 V off on average (83% of their mean size), with a mean error of +0.43. The other methods' average misses were: PBE0-D3(BJ) 0.36, r²SCAN-D4 0.27, LC-ωPBE-D3(BJ) 0.44, CCSD(T) 0.29 (on 12). Between like-charged cases that differ only in the ion or the ligand, the 104 changes were off by 29% of their measured mean size, and 99% of the 83 of 0.2 V or more had the right sign. Within one oxidation state, the 46 changes were off by 18% of their measured mean size, and 100% of the 35 of 0.2 V or more had the right sign. The check of ωB97M-V, whose marks were 0.3 V, 50% and 85%, was missed. For the 13 with this case's charges, the mean error was +0.54, with a standard deviation of 0.17. For the 12 with this ion, the mean error was +0.38, with a standard deviation of 0.18. For the 2 with this ligand, the mean error was +0.56.", "standard potential against the hydrogen electrode, in V": {"ωB97M-V": 0.83, "PBE0-D3(BJ)": 0.64, "r²SCAN-D4": 0.48, "LC-ωPBE-D3(BJ)": 0.85}, "agreement": "The 4 methods agree in sign, and span 0.37, or 45% of ωB97M-V's value. They share the structures and the model of the water, whose errors aren't in that spread.", "in_another_continuum": {"ωB97M-V in C-PCM": 0.96}}], "free_energy's_parts_kJ_per_mol, with H₂ as the reductant": {"ωB97M-V energy in a vacuum": 597.0, "ωB97M-V SMD solvation": 517.0, "the protons' cited hydration": -1112.5, "B3LYP-D4 nuclear motion, with spin and symmetry": -81.5, "total with no outer waters": -80.0, "ωB97M-V change to the model with outer waters": 59.7, "total with 12 outer waters": -20.3}, "species": [{"species": "[Cu(C₃H₄N₂)(H₂O)₄]²⁺", "spin": "doublet", "spins_tried": ["doublet"], "ωB97M-V_⟨S²⟩": 0.752, "coordination_number": 5, "shape": "square pyramidal", "opposite_each_other": ["H₂O and H₂O", "H₂O and ring N of C₃H₄N₂"], "bonds_to_the_centre": [{"donor": "ring N of C₃H₄N₂", "B3LYP-D4_lengths_Å": [1.955], "ωB97M-V_bond_orders": [0.29]}, {"donor": "H₂O", "B3LYP-D4_lengths_Å": [2.023, 2.034, 2.035, 2.239], "ωB97M-V_bond_orders": [0.17, 0.17, 0.17, 0.07]}], "ωB97M-V_charges_e": {"Cu": 1.45, "C₃H₄N₂": 0.19, "H₂O, on average": 0.09}, "ωB97M-V_spin_on_the_centre": 0.76, "the_ligands'_movable_protons_are_on": {"ring N": 1}, "most_positive_proton": {"on": "O", "ωB97M-V_charge_e": 0.444, "B3LYP-D4_bond_length_Å": 0.973}, "ωB97M-V_levels_eV": {"highest filled": -9.497, "lowest empty": -1.083}, "ωB97M-V_dipole_D": 8.21, "ωB97M-V_SMD_solvation_energy_kJ_per_mol": -839.6, "B3LYP-D4_zero_point_energy_kJ_per_mol": 452.0, "symmetry_number": 1, "searched": {"relaxations by the learned potential": 528, "constitutions ranked by DFT": 24, "forms that DFT began to relax": 9}, "other_forms": [{"form": "[Cu(C₃H₄N₂)(H₂O)₅]²⁺", "spin": "doublet", "shape": "octahedral", "donors": {"ring N of C₃H₄N₂": 1, "H₂O": 5}, "the_ligands'_movable_protons_are_on": {"ring N": 1}, "free_energy_above_it_with_no_outer_waters_kJ_per_mol": {"ωB97M-V": -1.1, "PBE0-D3(BJ)": 2.5, "r²SCAN-D4": -0.7, "LC-ωPBE-D3(BJ)": 5.8}}], "B3LYP-D4_harmonic_wavenumbers_cm⁻¹": "12i 20 54 67 77 91 110 118 149 159 175 193 210 216 231 239 316 318 378 386 445 486 489 530 621 646 662 669 677 688 759 865 893 931 966 1075 1100 1138 1207 1282 1374 1459 1542 1573 1573 1577 1581 1583 3274 3292 3296 3592 3730 3732 3734 3756 3799 3807 3810 3833", "B3LYP-D4_atoms_Å": "Cu 0.000 0.000 0.000; C 0.544 4.010 -0.835; C 0.972 2.708 -0.777; N -0.061 1.934 -0.279; C -1.090 2.742 -0.041; N -0.751 4.002 -0.368; H 1.038 4.921 -1.161; H 1.932 2.280 -1.053; H -2.059 2.449 0.353; O 0.889 0.257 1.813; O -0.304 -0.324 -1.985; O 0.419 -1.968 0.209; O -2.095 -0.274 0.741; H -1.362 4.813 -0.282; H 0.797 -0.507 2.408; H 0.564 1.025 2.312; H -0.756 -1.160 -2.192; H -0.822 0.374 -2.421; H -0.379 -2.517 0.307; H 0.905 -2.351 -0.541; H -2.681 -0.735 0.120; H -2.173 -0.770 1.573", "forms_compared_with_outer_waters": {"about": "Each is from its own search, and as DFT left it. Their free energies are by ωB97M-V and the learned potential's vibrations, and are unsure by about 10 kJ/mol. ", "forms": [{"form": "[Cu(C₃H₄N₂)(H₂O)₄]²⁺", "spin": "doublet", "shape": "square pyramidal", "donors": {"ring N of C₃H₄N₂": 1, "H₂O": 4}, "the_ligands'_movable_protons_are_on": {"ring N": 1}, "free_energy_kJ_per_mol": 0}, {"form": "[Cu(C₃H₄N₂)(H₂O)₅]²⁺", "spin": "doublet", "shape": "octahedral", "donors": {"ring N of C₃H₄N₂": 1, "H₂O": 5}, "the_ligands'_movable_protons_are_on": {"ring N": 1}, "free_energy_kJ_per_mol": 2}]}, "its_clusters_with_outer_waters": [{"hydrogen_bonds_given_to_the_outer_waters": 9, "hydrogen_bonds_taken_from_them": 2, "ωB97M-V_charge_on_them_e": 0.58, "B3LYP-D4_bonds_to_the_centre_Å": {"ring N of C₃H₄N₂": [1.974], "H₂O": [2.018, 2.025, 2.027, 2.316]}, "ωB97M-V_chemical_potential_less_that_with_no_outer_waters_kJ_per_mol": -31.3}], "the_first_cluster's_B3LYP-D4_atoms_Å": "Cu 0.000 0.000 0.000; C 0.213 3.285 -2.545; C 0.428 1.961 -2.253; N -0.028 1.717 -0.972; C -0.506 2.867 -0.502; N -0.376 3.832 -1.428; H 0.426 3.872 -3.434; H 0.871 1.181 -2.866; H -0.941 3.023 0.482; O 1.057 0.832 1.505; O -0.473 -0.964 -1.717; O 0.184 -1.807 0.900; O -2.074 0.316 0.981; H -0.669 4.820 -1.313; H 1.505 0.218 2.153; H 0.534 1.444 2.084; H -0.770 -1.892 -1.553; H -1.204 -0.518 -2.215; H -0.378 -1.772 1.729; H -0.241 -2.512 0.341; H -2.796 -0.001 0.387; H -2.027 -0.327 1.729; O -0.303 2.285 3.357; H -1.219 2.510 3.044; H 0.089 3.112 3.675; O -0.168 -0.044 4.817; H -0.343 0.059 5.765; H -0.253 0.857 4.420; O -2.533 0.301 -2.955; H -2.346 1.253 -2.997; H -2.755 0.042 -3.864; O -3.641 -3.174 0.120; H -3.826 -2.249 -0.157; H -3.640 -3.171 1.102; O -1.149 -3.398 -0.785; H -2.093 -3.416 -0.455; H -0.931 -4.287 -1.101; O -3.985 -0.546 -0.767; H -3.583 -0.247 -1.616; H -4.858 -0.127 -0.724; O -2.748 2.609 2.266; H -3.483 2.419 2.868; H -2.602 1.770 1.756; O -1.146 6.547 -1.185; H -2.080 6.674 -0.951; H -0.657 7.035 -0.503; O -1.482 -1.489 2.920; H -2.172 -2.156 3.130; H -1.132 -1.086 3.748; O 2.223 -0.596 3.452; H 1.455 -0.571 4.062; H 2.305 -1.526 3.141; O -3.530 -3.322 2.960; H -3.349 -4.233 3.246; H -4.344 -3.073 3.425; O 2.410 -3.006 2.097; H 2.095 -3.823 2.514; H 1.643 -2.673 1.580"}, {"species": "[Cu(C₃H₄N₂)(H₂O)₂]⁺", "spin": "singlet", "coordination_number": 3, "shape": "distorted T-shaped", "opposite_each_other": ["H₂O and ring N of C₃H₄N₂"], "bonds_to_the_centre": [{"donor": "ring N of C₃H₄N₂", "B3LYP-D4_lengths_Å": [1.906], "ωB97M-V_bond_orders": [0.28]}, {"donor": "H₂O", "B3LYP-D4_lengths_Å": [1.976, 2.325], "ωB97M-V_bond_orders": [0.17, 0.06]}], "ωB97M-V_charges_e": {"Cu": 0.72, "C₃H₄N₂": 0.15, "H₂O, on average": 0.06}, "the_ligands'_movable_protons_are_on": {"ring N": 1}, "most_positive_proton": {"on": "O", "ωB97M-V_charge_e": 0.441, "B3LYP-D4_bond_length_Å": 0.971}, "ωB97M-V_levels_eV": {"highest filled": -8.844, "lowest empty": 0.556}, "ωB97M-V_dipole_D": 4.77, "ωB97M-V_SMD_solvation_energy_kJ_per_mol": -261.0, "B3LYP-D4_zero_point_energy_kJ_per_mol": 318.0, "symmetry_number": 1, "searched": {"relaxations by the learned potential": 528, "constitutions ranked by DFT": 21, "forms that DFT began to relax": 10}, "other_forms": [{"form": "[Cu(C₃H₄N₂)(H₂O)₃]⁺", "spin": "singlet", "shape": "tetrahedral", "donors": {"ring N of C₃H₄N₂": 1, "H₂O": 3}, "the_ligands'_movable_protons_are_on": {"ring N": 1}, "free_energy_above_it_with_no_outer_waters_kJ_per_mol": {"ωB97M-V": 9.8, "PBE0-D3(BJ)": 10.9, "r²SCAN-D4": 6.4, "LC-ωPBE-D3(BJ)": 12.8}}, {"form": "[Cu(C₃H₄N₂)(H₂O)]⁺", "spin": "singlet", "shape": "linear", "donors": {"ring N of C₃H₄N₂": 1, "H₂O": 1}, "the_ligands'_movable_protons_are_on": {"ring N": 1}, "free_energy_above_it_with_no_outer_waters_kJ_per_mol": {"ωB97M-V": -4.0, "PBE0-D3(BJ)": -5.2, "r²SCAN-D4": -0.1, "LC-ωPBE-D3(BJ)": -6.3}}], "B3LYP-D4_harmonic_wavenumbers_cm⁻¹": "90i 20 67 71 97 105 164 165 195 255 279 374 392 415 594 616 654 685 764 854 893 932 965 1082 1099 1144 1203 1284 1367 1457 1536 1572 1577 1578 3273 3284 3292 3597 3748 3763 3818 3842", "B3LYP-D4_atoms_Å": "Cu 0.000 0.000 0.000; C 2.608 3.106 -0.648; C 2.305 1.769 -0.618; N 0.986 1.616 -0.224; C 0.502 2.840 -0.021; N 1.457 3.758 -0.268; H 3.520 3.640 -0.901; H 2.938 0.916 -0.850; H -0.508 3.088 0.296; O -0.541 -1.898 0.091; O -2.047 0.604 0.921; H -2.262 1.536 0.755; H -0.134 -2.503 -0.551; H -1.499 -2.052 0.027; H 1.338 4.767 -0.185; H -2.792 0.110 0.543", "forms_compared_with_outer_waters": {"about": "Each is from its own search, and as DFT left it. Their free energies are by ωB97M-V and the learned potential's vibrations, and are unsure by about 10 kJ/mol. ", "forms": [{"form": "[Cu(C₃H₄N₂)(H₂O)₂]⁺", "spin": "singlet", "shape": "T-shaped", "donors": {"ring N of C₃H₄N₂": 1, "H₂O": 2}, "the_ligands'_movable_protons_are_on": {"ring N": 1}, "free_energy_kJ_per_mol": 0}, {"form": "[Cu(C₃H₄N₂)(H₂O)₃]⁺", "spin": "singlet", "shape": "seesaw", "donors": {"ring N of C₃H₄N₂": 1, "H₂O": 3}, "the_ligands'_movable_protons_are_on": {"ring N": 1}, "free_energy_kJ_per_mol": 15}]}, "its_clusters_with_outer_waters": [{"hydrogen_bonds_given_to_the_outer_waters": 5, "hydrogen_bonds_taken_from_them": 2, "ωB97M-V_charge_on_them_e": 0.22, "B3LYP-D4_bonds_to_the_centre_Å": {"ring N of C₃H₄N₂": [1.897], "H₂O": [1.937, 2.436]}, "ωB97M-V_chemical_potential_less_that_with_no_outer_waters_kJ_per_mol": 3.3}], "the_first_cluster's_B3LYP-D4_atoms_Å": "Cu 0.000 0.000 0.000; C 2.358 3.343 -0.249; C 2.195 1.981 -0.317; N 0.848 1.687 -0.178; C 0.219 2.853 -0.031; N 1.098 3.868 -0.075; H 3.244 3.969 -0.309; H 2.942 1.204 -0.454; H -0.849 2.986 0.119; O -0.578 -1.835 0.222; O -2.123 0.733 0.943; H -2.621 1.578 1.059; H -0.262 -2.503 -0.446; H -1.564 -1.925 0.318; H 0.840 4.857 0.092; H -2.762 -0.006 0.907; O -4.563 2.556 3.815; H -3.938 1.959 4.311; H -5.355 2.020 3.659; O 0.042 6.318 0.852; H -0.643 6.742 0.312; H -0.452 5.774 1.521; O -1.146 4.674 2.674; H -0.454 4.005 2.892; H -1.868 4.161 2.246; O -0.784 0.551 3.306; H -1.280 0.615 2.450; H -0.438 -0.368 3.312; O -3.229 3.157 1.549; H -3.806 3.624 0.926; H -3.791 2.962 2.347; O 0.391 -3.578 -1.553; H 0.056 -4.483 -1.450; H 0.181 -3.340 -2.470; O -2.802 0.984 5.142; H -2.058 0.814 4.515; H -3.222 0.102 5.274; O 0.790 2.779 3.345; H 0.296 1.921 3.315; H 1.474 2.699 2.663; O -3.942 -1.533 5.436; H -3.543 -2.040 4.688; H -4.892 -1.514 5.246; O -2.753 -2.871 3.334; H -1.777 -2.703 3.299; H -2.849 -3.833 3.402; O -3.196 -1.830 0.838; H -3.893 -2.276 0.334; H -3.171 -2.265 1.727; O -0.143 -2.152 2.964; H -0.120 -2.150 1.980; H 0.628 -2.662 3.254"}], "notes_on_the_results": {"doubts": ["[Cu(C₃H₄N₂)(H₂O)₂]⁺: In a cluster with outer waters: It has an imaginary wavenumber of 164i cm⁻¹, which was counted as real, so it may not be a minimum."]}, "run_times": ["a search by a learned potential (OrbMol-v2, with a cheap continuum), with single points by B3LYP-D4 in C-PCM water in PySCF, 3 runs (3 to 25 atoms): 18 to 647 s each on 8 vCPUs (AMD EPYC, Intel Xeon).", "relaxation of the likeliest forms by B3LYP-D4 in C-PCM water, in PySCF (25 atoms): 784 s on 16 vCPUs (AMD EPYC).", "a search by a learned potential (OrbMol-v2, with a cheap continuum), with single points and forces by B3LYP-D4 in C-PCM water in PySCF, 4 runs (19 to 25 atoms): 300 to 611 s each on 8 vCPUs (AMD EPYC, Intel Xeon).", "relaxation of the likeliest forms by B3LYP-D4 in C-PCM water, in PySCF (3 atoms): 17 s on 4 vCPUs (AMD EPYC).", "vibrations by B3LYP-D4 in C-PCM water, in PySCF, 3 runs (2 to 13 atoms): 5 to 334 s each on 4 vCPUs (AMD EPYC).", "def2-TZVPD single points in PySCF, in four functionals in SMD water, and in ωB97M-V also in C-PCM and a vacuum, 11 runs (2 to 25 atoms): 5 to 1,258 s each on 4 vCPUs (AMD EPYC, Intel Xeon).", "vibrations by B3LYP-D4 in C-PCM water, in PySCF, 4 runs (16 to 25 atoms): 227 to 1,110 s each on 16 vCPUs (AMD EPYC, Intel Xeon).", "a search of outer waters by a learned potential (OrbMol-v2, with a cheap continuum), 4 runs (52 to 61 atoms): 689 to 1,710 s each on 32 vCPUs (AMD EPYC, Intel Xeon).", "relaxation with outer waters by B3LYP-D4 in C-PCM water, in PySCF, 2 runs (58 to 61 atoms): 1,223 to 1,484 s each on 32 vCPUs (AMD EPYC).", "def2-TZVPD single points in PySCF, in three functionals in SMD water, 3 runs (55 to 61 atoms): 747 to 1,223 s each on 32 vCPUs (AMD EPYC).", "vibrations with outer waters by B3LYP-D4 in C-PCM water, in PySCF, 6 runs (52 to 58 atoms): 1,549 to 2,357 s each on 32 vCPUs (AMD EPYC, Intel Xeon).", "relaxation of the likeliest forms by B3LYP-D4 in C-PCM water, in PySCF, 3 runs (16 to 19 atoms): 70 to 411 s each on 8 vCPUs (AMD EPYC, Intel Xeon).", "relaxation with outer waters by B3LYP-D4 in C-PCM water, in PySCF, 2 runs (52 to 55 atoms): 721 to 1,016 s each on 16 vCPUs (AMD EPYC).", "def2-TZVPD single points in PySCF, in three functionals in SMD water (52 atoms): 1,149 s on 16 vCPUs (Intel Xeon).", "relaxation by B3LYP-D4 in C-PCM water, in PySCF (2 atoms): 17 s on 4 vCPUs (AMD EPYC)."]}